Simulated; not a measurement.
{"formula": "TiTaW4", "space_group": "Cmmm", "property": "Bader charges", "method": {"name": "r²SCAN, with Bader's analysis of the density", "program": "our DFT code", "known_error": "In our tests on over 100 crystals, our DFT code's and VASP's mean charges of an element differed by 0.01 e in the median, and by about 0.3 e at most, in perchlorates, where our DFT code's match a calculation with all the electrons."}, "notes": ["A Bader charge is not an oxidation state: in a salt it's usually smaller, and in an alloy it also counts how the atoms share the space.", "Our own script averages the atoms' charges, and gives any maximum of the density on a bond between two like atoms of a non-metal or metalloid to those atoms.", "Electrons between the atoms, as in an electride, count as an atom's unless the density has a maximum there.", "The values leave out spin–orbit coupling."], "values": {"mean_charges_e": {"Ti": 1.28, "Ta": 0.55, "W": -0.46}, "mean_basin_volumes_Å3": {"Ti": 9.7, "Ta": 15.3, "W": 18.0}}, "structure": {"cell": {"a": 4.483, "b": 9.654, "c": 4.49}, "sites": [["Ti", "2a", 0, 0, 0], ["Ta", "2c", 0.5, 0, 0.5], ["W", "4i", 0, 0.3271, 0], ["W", "4j", 0, 0.171, 0.5]], "relaxed_in": "r²SCAN", "starting_structure": "a calculated one from the Alexandria database"}, "ground_state": {"method": "r²SCAN", "program": "our DFT code", "energy_above_hull_meV_per_atom": 14, "magnetic_order": "none"}, "run_times": {"this_property": ["Our DFT code, r²SCAN single point with Bader charges (6 atoms, 900 k-points): 36 s on 4 vCPUs (AMD EPYC)."]}}